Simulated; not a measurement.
{"formula": "BaCa(CO3)2", "space_group": "P321", "property": "Bader charges", "method": {"name": "r²SCAN, with Bader's analysis of the density", "program": "our DFT code", "known_error": "In our tests on over 100 crystals, our DFT code's and VASP's mean charges of an element differed by 0.01 e in the median, and by about 0.3 e at most, in perchlorates, where our DFT code's match a calculation with all the electrons."}, "notes": ["A Bader charge is not an oxidation state: in a salt it's usually smaller, and in an alloy it also counts how the atoms share the space.", "Our own script averages the atoms' charges, and gives any maximum of the density on a bond between two like atoms of a non-metal or metalloid to those atoms.", "The remaining notes are on the crystal's structure and ground state.", "The gap in r²SCAN is typically 20 to 30% too narrow, by our tests."], "values": {"mean_charges_e": {"Ba": 1.68, "Ca": 1.68, "C": 2.33, "O": -1.34}, "mean_basin_volumes_Å3": {"Ba": 23.4, "Ca": 12.1, "C": 3.0, "O": 15.3}}, "structure": {"cell": {"a": 8.69, "c": 6.125}, "sites": [["Ba", "3e", 0.3122, 0, 0], ["Ca", "3f", 0.6387, 0, 0.5], ["C", "2c", 0, 0, 0.2656], ["C", "2d", "1/3", "2/3", 0.1833], ["C", "2d", "1/3", "2/3", 0.6439], ["O", "6g", 0.0051, 0.8547, 0.2593], ["O", "6g", 0.1791, 0.6539, 0.1807], ["O", "6g", 0.1902, 0.5139, 0.6401]], "relaxed_in": "r²SCAN", "starting_structure": "a measured one from the Crystallography Open Database"}, "ground_state": {"method": "r²SCAN", "program": "our DFT code", "energy_above_hull_meV_per_atom": 0, "magnetic_order": "none"}, "run_times": {"this_property": ["Our DFT code, r²SCAN single point with Bader charges (30 atoms, 150 k-points): 20 s on 16 vCPUs (AMD EPYC)."]}}